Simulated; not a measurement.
{"formula": "La2YGa2", "space_group": "C2/m", "property": "Bader charges", "method": {"name": "r²SCAN, with Bader's analysis of the density", "program": "our DFT code", "known_error": "In our tests on over 100 crystals, our DFT code's and VASP's mean charges of an element differed by 0.01 e in the median, and by about 0.3 e at most, in perchlorates, where our DFT code's match a calculation with all the electrons."}, "notes": ["Sites are numbered by element in the order of the structure's list, and are given only where an element's atoms differ by 0.05 e or more.", "A Bader charge is not an oxidation state: in a salt it's usually smaller, and in an alloy it also counts how the atoms share the space.", "Our own script averages the atoms' charges, and gives any maximum of the density on a bond between two like atoms of a non-metal or metalloid to those atoms.", "Electrons between the atoms, as in an electride, count as an atom's unless the density has a maximum there."], "values": {"mean_charges_e": {"La": 1.09, "Y": 1.26, "Ga": -1.72}, "charges_of_unlike_sites_e": {"La1": 1.0, "La2": 1.18, "Ga1": -1.83, "Ga2": -1.61}, "mean_basin_volumes_Å3": {"La": 28.2, "Y": 20.0, "Ga": 33.2}}, "structure": {"cell": {"a": 12.241, "b": 4.791, "c": 11.343, "beta": 120.86}, "sites": [["La", "4i", 0.0241, 0, 0.1827], ["La", "4i", 0.1885, 0, 0.6012], ["Y", "4i", 0.2954, 0, 0.1412], ["Ga", "4i", 0.3736, 0, 0.9292], ["Ga", "4i", 0.4619, 0, 0.5888]], "relaxed_in": "r²SCAN", "starting_structure": "a calculated one from the Alexandria database"}, "ground_state": {"method": "r²SCAN", "program": "our DFT code", "energy_above_hull_meV_per_atom": 68, "magnetic_order": "none"}, "run_times": {"this_property": ["Our DFT code, r²SCAN single point with Bader charges (10 atoms, 384 k-points): 22 s on 16 vCPUs (Intel Xeon)."]}}